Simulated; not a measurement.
{"formula": "Cs4TlI5", "space_group": "I4", "property": "refractive index and optical absorption", "method": {"name": "r²SCAN with spin–orbit coupling, by independent particles, with the shift that would give HSE06's gap without the coupling, and without excitons, local fields or phonons", "program": "dft", "known_error": "In our tests it missed 15 measured gaps of compounds of Tl, Pb or Bi by 0.4 eV on average, mostly too low, and eight refractive indices were 4% too high."}, "notes": ["Each transition is smeared by 0.1 eV, which limits how well an onset is placed.", "In our tests on five halides of Tl or Pb, HSE06's gap with the coupling was 0.4 to 1.0 eV narrower than the measured one.", "The remaining notes are on the crystal's structure and ground state.", "Without spin–orbit coupling, the gap in r²SCAN+rVV10 of a halide of Tl or Pb is typically about 10% too narrow.", "With spin–orbit coupling a gap in r²SCAN+rVV10 is usually too narrow, so it needn't be nearer the real one than the gap without."], "structure": {"cell": {"a": 11.886, "c": 7.568}, "sites": [["Cs", "8c", 0.0941, 0.3003, 0], ["Tl", "2a", 0, 0, 0.4955], ["I", "2a", 0, 0, 0.0388], ["I", "8c", 0.0958, 0.2834, 0.5001]], "relaxed_in": "r²SCAN+rVV10", "starting_structure": "a calculated one from the Alexandria database"}, "values": {"refractive_index_at_long_wavelengths": 1.81, "electronic_permittivity": 3.29, "refractive_index_at_589_nm": 1.88, "birefringence_at_long_wavelengths": 0.004, "birefringence_at_589_nm": 0.0, "abbe_number": 17, "onset_of_direct_absorption_at_1_per_μm_eV": 3.82, "onset_above_band_gap_eV": 0.0, "onset_of_direct_absorption_at_10_per_μm_eV": 3.84, "direct_absorption_at_589_nm_per_μm": 0, "efficiency_of_an_ideal_solar_cell_0.5_μm_thick_by_direct_absorption_percent": 0.2}, "ground_state": {"method": "r²SCAN+rVV10", "program": "dft", "energy_above_hull_meV_per_atom": 49, "magnetic_order": "none"}, "notes_on_the_results": {"notes": ["Every transition is moved up by 0.38 eV, which without the coupling would make the least direct gap 4.30 eV, as in HSE06. The coupling narrows r²SCAN's least direct gap by 0.48 eV, to 3.44 eV, which the shift makes 3.82 eV. It narrows r²SCAN's band gap by 0.47 eV, and the same change turns the 4.29 eV in HSE06 into 3.82 eV.", "All polarisations reach 1 per μm together, at 3.82 eV.", "Up to 11 eV, the mean ε₂, smoothed by 0.1 eV, has peaks of 1.0 at 3.9 eV, 2.2 at 4.5 eV, 3.6 at 5.6 eV and 3.9 at 8.2 eV.", "Without the coupling, by the same functional and shift, absorption would reach 1 per μm at 4.30 eV, which is 0.01 eV above its band gap of 4.29 eV; the spread between polarisations would be 0.53 eV; the index at 589 nm would be 1.86; the Abbe number would be 19.9; a film's efficiency would be 0.0%."]}, "run_times": {"this_property": ["r²SCAN single point, 2 runs (10 atoms): 14 s (3×3×3 k-mesh) and 31 s (96 k-points) on 4 vCPUs (Intel Xeon).", "r²SCAN single point with band energies (10 atoms, 3×3×3 k-mesh, bands at 26 k-points): 39 s on 4 vCPUs (Intel Xeon).", "r²SCAN single point with band energies (10 atoms, 3×3×3 k-mesh, bands at 46 k-points): 11 s on 16 vCPUs (AMD EPYC).", "HSE06 single point with band energies (10 atoms, 3×3×3 k-mesh, bands at 5 k-points): 30 s on 16 vCPUs (AMD EPYC).", "r²SCAN+SOC single point with band energies (10 atoms, 3×3×3 k-mesh, with a search for the band edges over many further k-points): 13 s on 16 vCPUs (AMD EPYC).", "r²SCAN+SOC single point with independent-particle optics (10 atoms, 45 k-points, 1,215-point k-mesh for the optics, 306 bands): 10 min on 16 vCPUs (AMD EPYC).", "r²SCAN single point with independent-particle optics (10 atoms, 45 k-points, 1,215-point k-mesh for the optics, 153 bands): 1.7 min on 16 vCPUs (AMD EPYC).", "r²SCAN single point with independent-particle optics (10 atoms, 32 k-points, 16-point k-mesh for the optics, 153 bands, k·p interpolation between the k-points): 91 s on 4 vCPUs (Intel Xeon).", "Together these used 3.6 vCPU-hours."]}}